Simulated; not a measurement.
{"formula": "La2ScPt3Ga4", "space_group": "P-4m2", "property": "plasma frequency and Fermi velocity", "method": {"name": "r²SCAN", "program": "The DFT code and BoltzTraP2 26.3.1", "known_error": "In our tests on 28 metals, its plasma frequencies missed the measured ones by 13% in the median and were mostly too high, most of all in the magnets Fe and FeSn, at 1.7 and 2.6 times the measured."}, "notes": ["BoltzTraP2 interpolated the bands from 105 irreducible k-points. The sums over the Fermi surface are at 300 K, without spin–orbit coupling. The plasma frequency is Drude's, unscreened. All electrons are taken to have one mean free path λ, which isn't calculated. Correlations that make electrons heavier are left out."], "values": {"plasma_frequency_eV": 3.97, "rms_fermi_velocity_1e5_m_per_s": 4.6, "resistivity_times_mean_free_path_1e-16_ohm_m2": 15.5, "lowest_plasma_frequency_eV": 2.01, "highest_plasma_frequency_eV": 4.65, "resistivity_times_mean_free_path_along_best_axis_1e-16_ohm_m2": 11.5, "resistivity_times_mean_free_path_along_worst_axis_1e-16_ohm_m2": 52.3}, "structure": {"cell": {"a": 4.267, "c": 11.187}, "sites": [["La", "2g", 0, 0.5, 0.2638], ["Sc", "1a", 0, 0, 0], ["Pt", "1b", 0.5, 0.5, 0], ["Pt", "2g", 0, 0.5, 0.6251], ["Ga", "1c", 0.5, 0.5, 0.5], ["Ga", "1d", 0, 0, 0.5], ["Ga", "2g", 0, 0.5, 0.8479]], "relaxed_in": "r²SCAN", "starting_structure": "a calculated one from the Alexandria database"}, "ground_state": {"method": "r²SCAN", "program": "dft", "energy_above_hull_meV_per_atom": 98, "magnetic_order": "none"}, "notes_on_the_results": {"notes": ["The plasma frequency is 4.65 eV in the ab plane and 2.01 along c, with a root mean square of 3.97. On their own k-mesh, these sums have 0.58 states per eV and atom at the Fermi level.", "The resistivity times λ is 11.5 × 10⁻¹⁶ Ω m² in the ab plane and 52.3 along c, with a harmonic mean of 15.5."]}, "run_times": {"this_property": ["r²SCAN single point with band energies (10 atoms, 256 k-points, bands at 50 k-points): 25 s on 4 vCPUs (AMD EPYC).", "r²SCAN single point with band energies, 2 runs (10 atoms, 256 k-points): 14 s (bands at 105 k-points) and 19 s (bands at 320 k-points) on 16 vCPUs.", "BoltzTraP2, band interpolation and Boltzmann transport, 2 runs (10 atoms, 9 bands): 3 s (50 irreducible k-points) and 4 s (105 irreducible k-points) on 4 vCPUs (AMD EPYC).", "Together these used 11 vCPU-minutes."]}}